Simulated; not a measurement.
{"formula": "RbBaAlF6", "space_group": "P-31c", "property": "effective masses", "method": {"name": "r²SCAN without spin–orbit coupling or phonons, as the bare bands' conductivity masses, averaged over each edge's carriers at 300 K", "program": "The DFT code and BoltzTraP2 26.3.1", "known_error": "We have no test on bands as narrow as its holes', whose masses depend strongly on the functional, and whose real carriers often hop as small polarons, while in our tests the electrons' masses of 12 semiconductors were 8% off HSE06's."}, "notes": ["A carrier's mass is the harmonic mean over directions.", "The distance to the next band is the least at one k-point, among the states within 0.1 eV of the edge.", "The remaining notes are on the crystal's structure and ground state.", "The gap of a halide in r²SCAN is typically 25 to 35% too narrow, by our tests."], "structure": {"cell": {"a": 6.445, "c": 7.871}, "sites": [["Rb", "2b", 0, 0, 0], ["Ba", "2c", "1/3", "2/3", 0.25], ["Al", "2d", "2/3", "1/3", 0.25], ["F", "12i", 0.0999, 0.4334, 0.6218]], "relaxed_in": "r²SCAN", "starting_structure": "a calculated one from the Alexandria database"}, "values": {"electron_mass_mₑ": 0.58, "electron_masses_by_direction_mₑ": {"in the ab plane": 0.67, "along c": 0.46}, "electron_density_of_states_mass_mₑ": 0.58, "effective_density_of_conduction_states_at_300_K_per_cm3": 1.1e+19, "conduction_bottom_at": "Γ", "distance_to_the_next_conduction_band_eV": 1.34, "hole_mass_mₑ": 4.6, "hole_masses_by_direction_mₑ": {"in the ab plane": 7.3, "along c": 2.7}, "hole_density_of_states_mass_mₑ": 7.7, "effective_density_of_valence_states_at_300_K_per_cm3": 5.4e+20, "valence_top_at": "Γ", "distance_to_the_next_valence_band_eV": 0.0}, "ground_state": {"method": "r²SCAN", "program": "dft", "energy_above_hull_meV_per_atom": 80, "magnetic_order": "none"}, "notes_on_the_results": {"notes": ["The remaining notes are on the crystal's structure and ground state.", "The crystal lies 80 meV per atom above another structure of this formula, one from our own calculations in space group P3m1."]}, "run_times": {"this_property": ["r²SCAN single point with band energies (18 atoms, 48 k-points, bands at 33 k-points): 19 s on 4 vCPUs (Intel Xeon).", "r²SCAN single point with band energies, 4 runs (18 atoms, 48 k-points): from 8 s (bands at 262 k-points) to 29 s (bands at 320 k-points) on 16 vCPUs, summing to 71 s.", "BoltzTraP2, band interpolation and Boltzmann transport (18 atoms, 7 bands, 447 irreducible k-points): 6 s on 4 vCPUs (Intel Xeon).", "Together these used 21 vCPU-minutes."]}}